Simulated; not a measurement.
{"material": "amorphous Hf₄₀Si₃₄Al₂₆ oxide", "nominal_atomic_percent": {"Al": 9.06, "Hf": 13.94, "O": 65.16, "Si": 11.85}, "how_its_cells_were_made": "The learned potential PET-MAD-S 1.6 cooled 6 melts of about 100 atoms (starting temperature 3900 to 4400 K) at 85 to 98 K/ps, with its pressure corrected to DFT's, to 45% of their starting temperature, and then to 300 K in a few ps. VASP, in r²SCAN+rVV10 without spin, then relaxed each glass's atoms and volume at 0 K. Springs kept the hot anions from pairing. So fast a quench leaves more disorder than a real glass has, and the composition may really crystallise or unmix.", "cell": "Number 5 of 6. One cell's values scatter about the glass's.", "atoms_in_the_cell": {"Al": 10, "Hf": 14, "O": 67, "Si": 12}, "structure": {"method": "A learned potential's quench, last relaxed in r²SCAN+rVV10 by our DFT code.", "cubic_cell_side_angstrom": 10.836, "positions_angstrom": {"Al": [[5.58, 7.57, 1.65], [9.27, 4.36, 2.37], [2.87, 4.03, 2.81], [8.18, 6.57, 0.5], [6.47, 6.59, 9.29], [9.52, 9.61, 1.0], [9.84, 5.62, 8.87], [1.72, 5.83, 8.87], [9.13, 9.85, 4.3], [10.05, 1.15, 6.53]], "Hf": [[2.06, 10.33, 6.61], [0.31, 0.1, 9.37], [7.28, 2.87, 0.94], [10.44, 8.13, 6.7], [3.48, 5.05, 5.8], [8.95, 4.09, 6.17], [6.69, 0.05, 2.65], [1.98, 7.53, 3.9], [5.15, 0.95, 8.42], [3.73, 3.81, 10.57], [2.51, 2.48, 7.76], [0.53, 2.38, 1.43], [6.7, 8.84, 7.11], [6.83, 9.67, 10.59]], "O": [[7.13, 4.5, 6.74], [1.43, 2.98, 3.41], [1.6, 6.67, 1.41], [2.61, 5.42, 4.03], [10.09, 10.46, 5.62], [8.94, 10.14, 2.57], [9.76, 6.73, 1.35], [0.1, 4.52, 1.74], [2.89, 10.04, 0.69], [8.6, 8.64, 7.12], [8.01, 4.83, 1.22], [3.67, 9.06, 6.96], [9.74, 4.19, 7.89], [0.51, 9.48, 7.84], [4.85, 10.21, 9.81], [5.46, 3.26, 0.42], [0.26, 6.68, 8.08], [1.78, 0.84, 5.09], [7.07, 0.28, 9.13], [9.34, 2.63, 2.01], [6.66, 2.33, 2.87], [3.66, 0.9, 7.07], [9.19, 10.76, 10.44], [0.28, 6.47, 3.85], [8.36, 1.9, 6.21], [3.03, 5.84, 10.2], [9.25, 8.09, 4.51], [2.45, 3.17, 1.13], [3.93, 7.79, 4.26], [0.93, 1.19, 7.51], [6.36, 6.82, 0.26], [3.22, 8.21, 9.36], [5.76, 4.96, 9.02], [5.31, 7.25, 7.85], [2.87, 6.41, 7.41], [1.51, 9.01, 2.75], [2.34, 10.63, 9.08], [6.33, 10.83, 6.8], [0.29, 5.58, 10.2], [7.57, 10.82, 4.58], [2.08, 4.1, 8.78], [7.03, 0.71, 0.84], [6.31, 2.48, 8.15], [4.93, 0.64, 3.36], [2.17, 3.35, 5.92], [6.03, 9.29, 1.64], [6.15, 6.86, 3.08], [0.37, 9.58, 0.4], [9.51, 0.89, 8.25], [5.18, 5.77, 5.32], [5.93, 2.09, 5.3], [1.35, 8.51, 5.57], [6.33, 8.14, 5.34], [4.41, 3.8, 7.09], [3.82, 2.19, 9.35], [10.58, 2.58, 5.48], [8.32, 2.52, 10.09], [4.17, 3.29, 3.76], [1.0, 0.61, 2.1], [9.62, 6.12, 6.03], [0.55, 1.75, 10.4], [3.78, 5.13, 1.62], [3.93, 7.71, 1.21], [8.91, 5.08, 3.94], [8.32, 8.47, 0.48], [8.33, 6.19, 9.55], [6.88, 8.39, 9.1]], "Si": [[5.41, 7.14, 4.48], [1.51, 10.04, 1.54], [0.23, 5.93, 0.96], [8.44, 1.07, 9.47], [1.29, 2.36, 4.89], [3.77, 7.74, 7.86], [9.64, 6.49, 4.44], [5.29, 2.17, 3.8], [5.94, 3.99, 7.73], [7.06, 1.04, 5.76], [3.3, 9.72, 10.0], [3.12, 6.41, 0.89]]}}, "density": {"method": "The volume that VASP's r²SCAN+rVV10 gave after the learned potential's quench.", "known_error": "It was 4% from the measured density (root mean square) in 45 oxide glasses and dense films.", "g_per_cm3": 5.45}, "thermal_conductivity": {"method": "Calculated by the harmonic theory of Allen and Feldman, in r²SCAN+rVV10 without spin, by our plane-wave PAW DFT code. That relaxed the cell's atoms again at its volume, to 0.003 eV/Å, and found its force constants by perturbation theory, at 500 eV and Γ. They were interpolated to 4×4×4 wavevectors, with the long-ranged forces of the Born charges. A mode's diffusivity sums its couplings to the others by the heat flux, and we gave that sum's delta function a Gaussian's standard deviation of 1.3 meV, which is four spacings of the lower half of the modes. The modes have Bose–Einstein statistics, and the structure is frozen at every temperature. Anharmonicity, the long free paths of sound waves, any electrons' heat and a film's interfaces are left out.", "known_error": "It usually reads low, and it failed its check on films. For about 55 bulk oxide glasses at room temperature, it gave a median 0.8 of the measured value, and 0.65 to 1.1 for eight in ten. About a quarter of those were measured as diffusivities, which we multiplied by our own heat capacities. For 19 oxide and nitride films the median was 0.8 too, but that range was 0.5 to 1.6, and it predicted the changes between one laboratory's films no better than assuming none. In–Zn and In–Ga–Zn oxides read 0.45 to 0.75, and no oxide of Hf or Zr could be checked. Other temperatures are nearly unchecked, and the cold values can be much lower still, as Si₃N₄'s was at 100 K.", "at_300_k_w_per_m_k": 0.75, "along_x_y_and_z_at_300_k_w_per_m_k": [0.76, 0.729, 0.761], "by_temperature_w_per_m_k": {"100 K": 0.355, "150 K": 0.5, "200 K": 0.609, "250 K": 0.69, "300 K": 0.75, "400 K": 0.83, "500 K": 0.879, "600 K": 0.909}}, "dielectric_response": {"method": "Perturbation theory in r²SCAN+rVV10 by our DFT code, on a shifted 2×2×2 mesh, with the ions' part from the harmonic modes at Γ. One soft mode can dominate that part in a cell.", "known_error": "These weren't themselves checked against measurements. In 356 oxide cells both constants were a median 2% above those of a method in VASP, whose static constant erred by about 25% against measured oxides. That one was 1.6 to 1.8 times too high for five of nine films with much La or Zr, and only 0.4 to 0.6 of the four highest measured constants, those of Nb₂O₅, SrTa₂O₆, LaLuO₃ and a bismuth borate.", "electronic_dielectric_constant": 3.21, "static_dielectric_constant": 10.9, "mean_born_charges_e": {"Al": 2.91, "Hf": 4.66, "O": -2.01, "Si": 3.37}}, "run_times": ["r²SCAN+rVV10 relaxation, perturbation theory with a field and Allen–Feldman sums in our DFT code (103 atoms): 618 s on 16 vCPUs (AMD EPYC)."]}